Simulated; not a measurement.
{"formula": "FrAgCl2", "space_group": "Cmcm", "property": "electric field gradients and quadrupole couplings", "method": {"name": "r²SCAN+rVV10", "program": "dft", "known_error": "In our tests on 74 crystals, 83 quadrupole couplings of various elements lay typically 10% from the measured ones, and within 25% four times in five, though small ones can be far off."}, "notes": ["The gradients are for atoms at rest. Vzz is the tensor's principal value of largest size. A coupling is the size of eQVzz/h, for the isotope's tabulated quadrupole moment Q (Stone, IAEA, INDC(NDS)-0833, 2021). A site's number counts its element's sites in the structure's order.", "We haven't compared a gradient at Fr with measurement, so the known error doesn't cover it.", "The values leave out spin–orbit coupling.", "The remaining notes are on the crystal's structure and ground state.", "Nearly all the compounds of Fr from which the hull is built are copies of like elements' compounds, so a missing competing phase is likelier than usual.", "r²SCAN+rVV10 puts Cu's and Ag's filled d levels too high, so such a compound's gap is typically 1 to 2 eV too narrow, and can close."], "values": {"sites": {"Fr": {"Vzz_1e21_V_per_m2": 5.73, "asymmetry": 0.55}, "Ag": {"Vzz_1e21_V_per_m2": 4.35, "asymmetry": 0.78}, "Cl1": {"Vzz_1e21_V_per_m2": 7.09, "asymmetry": 0.18, "Vzz_axis": "along b (towards a neighbouring Ag)", "isotope": "35Cl", "quadrupole_coupling_size_MHz": 14.0, "highest_NQR_line_MHz": 7.04}, "Cl2": {"Vzz_1e21_V_per_m2": 3.18, "asymmetry": 0.3, "Vzz_axis": "along a", "isotope": "35Cl", "quadrupole_coupling_size_MHz": 6.28, "highest_NQR_line_MHz": 3.18}}}, "structure": {"cell": {"a": 4.508, "b": 19.04, "c": 5.575}, "sites": [["Fr", "4c", 0, 0.0878, 0.25], ["Ag", "4c", 0, 0.3007, 0.25], ["Cl", "4c", 0, 0.4327, 0.25], ["Cl", "4c", 0, 0.7315, 0.25]], "relaxed_in": "r²SCAN+rVV10", "starting_structure": "a guess, made by putting other elements into another crystal's structure, with its cell estimated from like compounds, by learned potentials and a fit to DFT's volumes"}, "ground_state": {"method": "r²SCAN+rVV10", "program": "dft", "energy_above_hull_meV_per_atom": 0, "magnetic_order": "none"}, "notes_on_the_results": {"notes": ["By Löwdin's projections, Cl1's p orbital along the axis of Vzz holds 1.84 electrons, and the two across it 1.94 each on average; Cl2's p orbital along the axis of Vzz holds 1.86 electrons, and the two across it 1.90 each on average. These counts move charge from anions to cations, so they compare only between sites with like neighbours, and to about 0.03 electron. In our tests an imbalance of under 0.2 electron followed the gradient poorly."]}, "run_times": {"this_property": ["r²SCAN+rVV10 single point with electric field gradients (8 atoms, 160 k-points): 38 s on 4 vCPUs (Intel Xeon).", "r²SCAN+rVV10 single point (8 atoms, 160 k-points): 70 s on 4 vCPUs (Intel Xeon).", "Together these used 7.2 vCPU-minutes."]}}